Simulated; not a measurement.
{"formula": "ScZrCo", "space_group": "Cm", "property": "plasma frequency and Fermi velocity", "method": {"name": "r²SCAN", "program": "The DFT code and BoltzTraP2 26.3.1", "known_error": "In our tests on 28 metals, its plasma frequencies missed the measured ones by 13% in the median and were mostly too high, most of all in the magnets Fe and FeSn, at 1.7 and 2.6 times the measured."}, "notes": ["BoltzTraP2 interpolated the bands from 473 irreducible k-points. The sums over the Fermi surface are at 300 K, without spin–orbit coupling. The plasma frequency is Drude's, unscreened. All electrons are taken to have one mean free path λ, which isn't calculated. Correlations that make electrons heavier are left out.", "These are the figures of the magnetic order that is given, and can change much with that order.", "The remaining notes are on the crystal's structure and ground state.", "r²SCAN puts the magnetic metals Cr, Fe and Co too low in energy beside many of their compounds, so one that has been made can seem unstable, most of all where that element is among its competing phases.", "r²SCAN can give a metal moments that are too large, or that the real one lacks, and can choose the wrong order."], "values": {"plasma_frequency_eV": 2.08, "rms_fermi_velocity_1e5_m_per_s": 1.88, "resistivity_times_mean_free_path_1e-16_ohm_m2": 23.5, "lowest_plasma_frequency_eV": 1.79, "highest_plasma_frequency_eV": 2.29, "resistivity_times_mean_free_path_along_best_axis_1e-16_ohm_m2": 18.3, "resistivity_times_mean_free_path_along_worst_axis_1e-16_ohm_m2": 31.0, "spin_polarisation_of_current_percent": 26}, "structure": {"cell": {"a": 11.411, "b": 3.252, "c": 6.195, "beta": 90.73}, "sites": [["Sc", "2a", 0, 0, 0], ["Sc", "2a", 0.3099, 0, 0.6692], ["Zr", "2a", 0.0468, 0, 0.4954], ["Zr", "2a", 0.728, 0, 0.1824], ["Co", "2a", 0.4024, 0, 0.2826], ["Co", "2a", 0.6438, 0, 0.7781]], "relaxed_in": "r²SCAN", "starting_structure": "a calculated one from the Alexandria database"}, "ground_state": {"method": "r²SCAN", "program": "dft", "energy_above_hull_meV_per_atom": 120, "magnetic_order": "ferrimagnetic"}, "notes_on_the_results": {"notes": ["The plasma frequency is 2.29 eV along b, 2.14 at 16° from a and 1.79 at 16° from the normal to the ab plane, with a root mean square of 2.08.", "The resistivity times λ is 18.3 × 10⁻¹⁶ Ω m² along b, 24.3 at 3° from a and 31.0 at 3° from the normal to the ab plane, with a harmonic mean of 23.5.", "The mean plasma frequency is 1.27 eV for the spin of the positive moments and 1.65 eV for the spin of the negative moments, which add in squares. In these sums the two spins have 0.43 and 0.47 states per eV and atom, with root-mean-square velocities of 1.66 and 2.06 × 10⁵ m/s. With one relaxation time, the current's spin polarisation is 26%, in favour of the spin of the negative moments.", "The remaining notes are on the crystal's structure and ground state.", "Another structure of this formula, one from our own calculations in space group Pnma, lies 65 meV per atom below the crystal."]}, "run_times": {"this_property": ["r²SCAN single point with band energies, 3 runs (6 atoms, 750 k-points, spin-polarised): from 59 s (bands at 181 k-points) to 97 s (bands at 320 k-points) on 16 vCPUs (Intel Xeon), summing to 3.7 min.", "BoltzTraP2, band interpolation and Boltzmann transport, 2 runs (6 atoms, 10 bands): 5 s (181 irreducible k-points) and 7 s (473 irreducible k-points) on 4 vCPUs (AMD EPYC).", "Together these used 60 vCPU-minutes."]}}